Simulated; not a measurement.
{"formula": "Tl2PaSn2S6", "space_group": "C2/m", "property": "relaxed structure and formation energy", "method": {"name": "r²SCAN+rVV10", "program": "dft", "known_error": "On compounds of Pa to Cm in our tests, with or without rVV10, it missed over 50 measured formation enthalpies by 0.07 to 0.08 eV per atom and 147 volumes by 2.2% on average. Its competing phases and elements may have used any of our builds. Put on one zero, their energies agreed within 0.13 meV per atom in nine of ten, but about one magnetic run in fifty ended in another state."}, "notes": ["A learned potential took the relaxation's first steps, and DFT finished it. No distortion of lower symmetry was looked for, except any that an order of spins or orbitals brings, so the crystal may be unstable against one.", "The values with spin–orbit coupling rest on a further run, with no atom moved. All the others leave it out. With Pa to Cm we haven't tested the coupling's effect on the formation energy against measurement, and it can differ much between functionals and between programs.", "The hull is built from a list of measured and predicted phases of these elements, in the same method. Most of those were relaxed by a learned potential and then loosely by DFT, which in a few left the potential's cell as it was.", "In our tests the cohesive energies of Th to Cm missed by up to 1 eV per atom.", "Without spin–orbit coupling, which lowers free atoms of Tl, Pb, Bi and Po, the cohesive energy is too high.", "The states at the Fermi level are averaged over about 0.1 eV.", "A label such as S1 counts that element's sites, in the structure's order.", "Our list of phases has no other structure of this formula, so none was compared.", "Few compounds of Pa have been made, so a missing competing phase is likelier than usual.", "Protactinium has no stable isotope, so this crystal is radioactive."], "values": {"formation_energy_eV_per_atom": -0.867, "energy_above_hull_meV_per_atom": 51, "cohesive_energy_eV_per_atom": 4.23, "band_gap_eV": 0.0, "states_at_fermi_level_per_eV_per_atom": 0.47, "unenhanced_sommerfeld_coefficient_mJ_per_K2_per_mol_of_atoms": 1.1, "density_g_per_cm3": 5.77, "volume_Å3_per_atom": 27.98, "magnetic_order": "none", "formation_energy_with_spin_orbit_eV_per_atom": -0.841, "band_gap_with_spin_orbit_eV": 0.0, "states_at_fermi_level_with_spin_orbit_per_eV_per_atom": 0.46, "dimensions_of_bonding": 3, "is_polar": false, "nearest_neighbours_Å": {"Pa–S": 2.65, "Sn–S": 2.75, "Tl–S": 3.16}, "neighbours": {"Tl": "6 S (2 at 3.16, 2 at 3.20 and 2 at 3.24 Å) [TlS₆ octahedron, angles 74 to 104°]", "Pa": "6 S (4 at 2.65 and 2 at 2.66 Å) [PaS₆ octahedron, angles 87 to 93°]", "Sn": "6 S (2 at 2.75, 2 at 2.79 and 2 at 2.82 Å) [SnS₆ octahedron, angles 82 to 96°]", "S1": "1 Pa at 2.66 Å, 2 Sn at 2.82 Å and 2 Tl at 3.16 Å", "S2": "1 Pa at 2.65 Å, 2 Sn at 2.75 and 2.79 Å and 2 Tl at 3.20 and 3.24 Å"}, "shortest_distances_of_other_pairs_Å": {"Tl–Tl": 3.98, "Pa–Sn": 3.98}, "lowest_mixture_of_other_formulas": [{"formula": "Tl2SnS3", "space_group": "Pnma", "share_of_atoms": 0.409, "formation_energy_eV_per_atom": -0.519, "structure_is_from": "our own calculations"}, {"formula": "TlPa2S5", "space_group": "I4/mcm", "share_of_atoms": 0.364, "formation_energy_eV_per_atom": -1.616, "structure_is_by_analogy": true}, {"formula": "SnS", "space_group": "Pnma", "share_of_atoms": 0.227, "formation_energy_eV_per_atom": -0.522, "structure_is_from": "the Materials Project"}], "energy_above_that_mixture_meV_per_atom": 51}, "structure": {"cell": {"a": 6.996, "b": 11.984, "c": 7.711, "beta": 107.8}, "sites": [["Tl", "4g", 0, 0.1707, 0], ["Pa", "2c", 0, 0, 0.5], ["Sn", "4h", 0, 0.3324, 0.5], ["S", "4i", 0.2462, 0, 0.2975], ["S", "8j", 0.2259, 0.1607, 0.6969]], "relaxed_in": "r²SCAN+rVV10", "before_relaxation": {"source": "a calculated one from the Alexandria database", "space_group": "C2/m", "cell": {"a": 7.085, "b": 12.084, "c": 7.871, "beta": 107.64}, "sites": [["Tl", "4g", 0, 0.1695, 0], ["Pa", "2c", 0, 0, 0.5], ["Sn", "4h", 0, 0.3314, 0.5], ["S", "4i", 0.2425, 0, 0.3006], ["S", "8j", 0.223, 0.1602, 0.6943]]}}, "notes_on_the_results": {"notes": ["Through its 6 S, Tl shares edges with 3 Tl, 2 Pa and 4 Sn, and corners with 2 Pa and 4 Sn. Through its 6 S, Pa shares edges with 4 Tl and 6 Sn, and corners with 4 Tl. Through its 6 S, Sn shares edges with 4 Tl, 3 Pa and 3 Sn, and corners with 4 Tl.", "The formation energy is relative to hcp Tl, tetragonal Pa, grey Sn and orthorhombic S₈.", "The Tl₂SnS₃ in the mixture lies 18 meV per atom below a measured form, which is in space group C2/m (COD 1540278).", "No moments survive from a start with parallel spins.", "Its Fermi level lies about 0.2 eV below a gap of about 0.9 eV, with 1 hole between them for every 11 atoms."]}, "run_times": {"relaxation_and_ground_state": ["The learned potential PET-MAD, first guess at the structure, which DFT may not use (11 atoms): 9 s on 4 vCPUs (AMD EPYC).", "r²SCAN+rVV10 single point (11 atoms, 30 k-points, spin-polarised): 29 s on 4 vCPUs (Intel Xeon).", "r²SCAN+rVV10 single point, 2 runs (11 atoms, 5×5×5 k-mesh, light settings): 7 s and 9 s (spin-polarised) on 16 vCPUs (Intel Xeon).", "r²SCAN+rVV10 relaxation, 2 runs (11 atoms): 20 s (294 k-points, 2 steps) and 27 s (160 k-points, 7 steps) on 16 vCPUs (Intel Xeon).", "r²SCAN+rVV10 single point with band energies (11 atoms, 180 k-points, bands at 226 k-points): 28 s on 16 vCPUs (Intel Xeon).", "r²SCAN+rVV10 single point with density of states (11 atoms, 63 k-points, 504-point k-mesh for the density of states): 19 s on 16 vCPUs (Intel Xeon).", "r²SCAN+rVV10+SOC single point with density of states (11 atoms, 63 k-points, 504-point k-mesh for the density of states): 43 s on 16 vCPUs (Intel Xeon).", "Together these used 43 vCPU-minutes."]}}